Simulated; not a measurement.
{"formula": "Pt2Zn13", "space_group": "P-1", "property": "orbital make-up of the electronic states", "method": {"name": "r²SCAN, with Löwdin's projections of the states", "program": "our DFT code", "known_error": "In our tests on 61 crystals, our DFT code and VASP agreed within 0.05 eV on a centre and 1 point on a share nine times in ten, but another choice of orbitals often changes a share by 10 to 60% of itself, and typically moves a centre by 0.1 eV, or by 0.3 for an early metal's d and 0.7 for a metal's p."}, "notes": ["Our DFT code projects the states on free atoms' orbitals, made orthogonal by Löwdin's method, and our own script averages over energy, so counts and shares are approximate.", "A shell's centre is the mean energy of the middle 80% of its filled states, over all its element's atoms, and its marks are the means around their 10% and 90% points. Its count includes its share of the bonds, so a formally empty shell has one too.", "In our tests against measurement (in arXiv:1505.05245 and arXiv:2007.11150), r²SCAN put the d states of Zn and Cd 1.6 to 3.2 eV too high.", "Energies are from the Fermi level, and states are counted down to −12 eV, or −17 for Zn 3d. A shell may have gaps between its marks, so its centre is a mean and needn't be a level. Weight in a distant band can pull a mark far out, and the centre too.", "Densities of states are of both spins, and are converged to about 5%, except beside narrow peaks and in dips. Those at the Fermi level are averaged over about 0.1 eV, so beside a steep edge they take in its tail.", "These states are calculated without spin–orbit coupling, which would split Pt 5d."], "caution": "Some of these results are doubtful; see the notes after them.", "structure": {"cell": {"a": 5.185, "b": 6.602, "c": 6.76, "alpha": 95.01, "beta": 105.45, "gamma": 100.55}, "sites": [["Pt", "2i", 0.2829, 0.1507, 0.3737], ["Zn", "1a", 0, 0, 0], ["Zn", "2i", 0.0238, 0.6102, 0.8542], ["Zn", "2i", 0.105, 0.248, 0.7164], ["Zn", "2i", 0.2712, 0.535, 0.5205], ["Zn", "2i", 0.2433, 0.9032, 0.6655], ["Zn", "2i", 0.4526, 0.3147, 0.0804], ["Zn", "2i", 0.3688, 0.7668, 0.2309]], "relaxed_in": "r²SCAN", "starting_structure": "a calculated one from the Alexandria database"}, "values": {"filled_shells": {"Pt 5d": {"electrons_per_atom": 9.4, "centre_eV": -3.88, "lower_mark_eV": -6.4, "upper_mark_eV": -2.2}, "Zn 3d": {"electrons_per_atom": 10.0, "centre_eV": -7.92, "lower_mark_eV": -8.6, "upper_mark_eV": -7.3}}, "states_at_the_fermi_level_per_eV_per_atom": 0.21, "mean_states_per_eV_per_atom_in_ranges_from_the_fermi_level": {"−1.5 to 0 eV": 0.26, "−0.3 to 0 eV": 0.22, "0 to 0.3 eV": 0.2, "0 to 1.5 eV": 0.2}, "shares_at_the_fermi_level_percent": {"Pt 5d": 9, "Zn 3d": 2, "the rest": 89}, "states_at_the_fermi_level_per_eV_per_atom_of_its_element": {"Pt 5d": 0.15, "Zn 3d": 0.005}}, "ground_state": {"method": "r²SCAN", "program": "our DFT code", "energy_above_hull_meV_per_atom": 51, "magnetic_order": "none"}, "notes_on_the_results": {"notes": ["Within 1.5 eV of the Fermi level the density of states, per eV and atom and averaged over about 0.1 eV, is highest (0.31) at −1.10 eV. Within 1.5 eV of the Fermi level it is lowest (0.19) at +0.35 eV.", "The rest of the states lies in shells that aren't named, such as most elements' outer s, or in no orbital, as between the atoms. At the Fermi level it is so large that the named shells are a poor description. Most metals' empty p shells aren't projected on, so their neighbours' counts and shares take in part of that weight.", "The remaining notes are on the crystal's structure and ground state.", "The crystal's relaxation moved far from the starting structure.", "Started from a learned potential's guess instead, DFT relaxes the crystal into another form, with space group P-1 and 14.90 Å³ per atom, which is 7 meV per atom lower, and which the energy above the hull doesn't count."]}, "run_times": {"this_property": ["Our DFT code, r²SCAN single point with density of states (15 atoms, 252 k-points, 1,400-point k-mesh for the density of states): 71 s on 16 vCPUs (AMD EPYC)."]}}